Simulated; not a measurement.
{"formula": "Zn3MnSe4", "space_group": "I-42m", "property": "magnetic ordering temperature, exchange couplings and magnons", "method": {"name": "r²SCAN fit to collinear orders' energies, with a classical Monte Carlo", "program": "The DFT code and UppASD 6.0.2", "known_error": "On insulators in our tests, it came within a quarter of the measured ordering temperature for 8 of 17, and was mostly too high."}, "notes": ["These values belong to the calculated collinear order, which may well not be the real one, and another order would have others.", "The couplings are from the energies of collinear orders, with the relaxed crystal held. 12 runs were made, in cells of up to 32 atoms. The k-meshes have 15 to 36 points.", "The Curie–Weiss temperature is much rougher than an ordering temperature, and can have the wrong sign where couplings compete.", "A coupling's neighbours are the number of such pairs that an atom of its first site has, on average.", "With the same couplings, quantum spins S would have mean-field and Curie–Weiss temperatures (S + 1)/S times as large as these classical ones.", "For Cr, Mn, Fe and Ni, r²SCAN's couplings are about 1.2 to 2.2 times too strong (judging by Alaei et al., arXiv:2504.15764). Classical spins order too low, which partly hides that in the temperature.", "The remaining notes are on the crystal's structure and ground state.", "r²SCAN can choose the wrong magnetic order, or give one to a crystal that really has none."], "caution": "Some of these results are doubtful; see the notes after them.", "structure": {"cell": {"a": 5.72, "c": 11.429}, "sites": [["Zn", "2a", 0, 0, 0], ["Zn", "4d", 0, 0.5, 0.25], ["Mn", "2b", 0, 0, 0.5], ["Se", "8i", 0.2444, 0.2444, 0.1273]], "relaxed_in": "r²SCAN", "starting_structure": "a guess, made by putting other elements into another crystal's structure, and relaxing or resizing it with learned potentials"}, "values": {"neel_temperature_K": null, "mean_field_temperature_K": null, "curie_weiss_temperature_K": -33, "model_keeps_the_order": null, "magnon_bandwidth_meV": null, "mean_spins_with_what_they_induce_μB": {"Mn": 5.0}, "chief_couplings": [{"pair": "Mn–Mn", "distance_Å": 5.72, "neighbours": 4, "spins": "half opposed", "J_meV": -0.3}, {"pair": "Mn–Mn", "distance_Å": 7.0, "neighbours": 8, "spins": "half opposed", "J_meV": -0.32}, {"pair": "Mn–Mn", "distance_Å": 8.09, "neighbours": 4, "spins": "opposed", "J_meV": -1.22}]}, "ground_state": {"method": "r²SCAN", "program": "dft", "energy_above_hull_meV_per_atom": 12, "magnetic_order": "antiferromagnetic"}, "notes_on_the_results": {"notes": ["They are fitted to E = −Σ J e·e over pairs of unit vectors, so a positive J favours parallel spins. There are 3 couplings, out to 8.1 Å, which take in those of longer bonds. The fit misses the energies by 0.10 meV per spin, where those energies span 6.8 meV per spin. So large a misfit could hide weak couplings that matter, so the results are rough.", "All of one atom's couplings add up to: Mn +4.87 meV. In such a sum each counts as positive where it favours this order. In the model, parallel spins lie 6.7 meV per spin above this order, with the structure held.", "Cooled in UppASD, the model ends in a spiral or canted state, 0.07 meV per spin below this order. That gain is 2.6% of the cooled state's energy. In that state the Mn–Mn pairs at 7.00 Å that are parallel in this order have a mean cosine of 0.00, and the Mn–Mn pairs at 7.00 Å that are opposed in this order have a mean cosine of −0.16. The gain is under twice what the fit misses its own energies by, so it doesn't show which state is really lower.", "In a classical Monte Carlo (UppASD) the cooled state orders at 10 K, against 19 K in mean field. Since that state isn't the collinear order that was calculated, neither of its temperatures is given as a value.", "The remaining notes are on the crystal's structure and ground state.", "Without a U, the gap in r²SCAN of a compound with moments on an open d shell can be several times too narrow."]}, "run_times": {"this_property": ["r²SCAN single point, 6 runs (16 atoms, spin-polarised): from 17 s (32 k-points) to 48 s (36 k-points) on 4 vCPUs (AMD EPYC), summing to 3.1 min.", "r²SCAN single point, 6 runs (32 atoms, spin-polarised): from 15 s (16 k-points) to 30 s (18 k-points) on 16 vCPUs (AMD EPYC), summing to 2.1 min.", "UppASD, classical Heisenberg Monte Carlo temperature scan with the model's ground state (2 spins and 16 couplings per cell, supercells of some thousands of spins): 55 s on 16 vCPUs (AMD EPYC).", "Together these used 62 vCPU-minutes."]}}